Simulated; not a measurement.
{"formula": "Fe5Co2", "space_group": "C2/m", "property": "relaxed structure and formation energy", "method": {"name": "r²SCAN", "program": "dft", "known_error": "On magnetic metals in our tests, it missed measured formation enthalpies by 0.08 eV per atom and volumes by 2% on average. Its competing phases and elements may have used any of our builds. Put on one zero, their energies agreed within 0.13 meV per atom in nine of ten, but about one magnetic run in fifty ended in another state."}, "notes": ["A learned potential took the relaxation's first steps, and DFT finished it. No distortion of lower symmetry was looked for, except any that an order of spins or orbitals brings, so the crystal may be unstable against one.", "The hull is built from a list of measured and predicted phases of these elements, in the same method. Most of those were relaxed by a learned potential and then loosely by DFT, which in a few left the potential's cell as it was.", "In our tests the cohesive energies of 22 transition metals missed by 0.4 eV per atom on average, and a compound carries its elements' errors in proportion.", "The states at the Fermi level are averaged over about 0.1 eV.", "A label such as Fe1 counts that element's sites, in the structure's order.", "The formation energy is relative to ferromagnetic bcc Fe and ferromagnetic fcc Co (lower in r²SCAN than its usual form).", "r²SCAN puts the magnetic metals Cr, Fe and Co too low in energy beside many of their compounds, so one that has been made can seem unstable, most of all where that element is among its competing phases. In our tests, the formation energies of CoSb, Co₂P, Zr₂Co, HfCo₂, FeGe, FeSi and Cr₃Si lay about 0.1 to 0.2 eV per atom above measured ones, but those of Pt's alloys with Cr or Fe (CrPt₃, FePt, FePt₃ and Fe₃Pt) lay about as far below.", "r²SCAN can give a metal moments that are too large, or that the real one lacks, and can choose the wrong order."], "values": {"formation_energy_eV_per_atom": -0.117, "energy_above_hull_meV_per_atom": 29, "cohesive_energy_eV_per_atom": 4.8, "band_gap_eV": 0.0, "states_at_fermi_level_per_eV_per_atom": 0.38, "unenhanced_sommerfeld_coefficient_mJ_per_K2_per_mol_of_atoms": 0.89, "density_g_per_cm3": 8.21, "volume_Å3_per_atom": 11.47, "magnetic_order": "ferromagnetic", "kind_of_order_is_decided_in_this_method": true, "net_moment_μB_per_formula_unit": 17.11, "dimensions_of_bonding": 3, "is_polar": false, "nearest_neighbours_Å": {"Fe–Co": 2.44}, "neighbours": {"Fe1": "6 Co (4 at 2.45 and 2 at 2.84 Å) and 8 Fe (4 at 2.47, 2 at 2.81 and 2 at 2.84 Å)", "Fe2": "3 Co (2 at 2.44 and 1 at 2.89 Å) and 11 Fe (6 at 2.48 and 5 at 2.80 to 2.88 Å)", "Fe3": "4 Co (2 at 2.44, 1 at 2.82 and 1 at 2.88 Å) and 10 Fe (6 at 2.47 to 2.48 and 4 at 2.80 to 2.88 Å)", "Co": "10 Fe (6 at 2.44 to 2.45 and 4 at 2.82 to 2.89 Å) and 4 Co (2 at 2.44 and 2 at 2.84 Å)"}, "lowest_mixture_of_other_formulas": [{"formula": "Fe4Co", "space_group": "I4/mmm", "share_of_atoms": 0.51, "formation_energy_eV_per_atom": -0.109, "structure_is_from": "Alexandria"}, {"formula": "Fe5Co3", "space_group": "Im-3m", "share_of_atoms": 0.49, "formation_energy_eV_per_atom": -0.182, "structure_is_from": "the Materials Project"}], "energy_above_that_mixture_meV_per_atom": 27}, "structure": {"cell": {"a": 8.995, "b": 2.836, "c": 6.362, "beta": 98.18}, "sites": [["Fe", "2a", 0, 0, 0], ["Fe", "4i", 0.143, 0, 0.4232], ["Fe", "4i", 0.425, 0, 0.2849], ["Co", "4i", 0.2862, 0, 0.8594]], "relaxed_in": "r²SCAN", "before_relaxation": {"source": "a calculated one from the Alexandria database", "space_group": "C2/m", "cell": {"a": 9.025, "b": 2.842, "c": 6.383, "beta": 98.41}, "sites": [["Fe", "2a", 0, 0, 0], ["Fe", "4i", 0.1429, 0, 0.426], ["Fe", "4i", 0.4268, 0, 0.2849], ["Co", "4i", 0.2864, 0, 0.8577]]}}, "notes_on_the_results": {"notes": ["The crystal lies 29 meV per atom above another structure of this formula, one from Alexandria in space group R-3m. That structure has a formation energy of −0.146 eV per atom and 11.5 Å³ per atom, and is listed with 7 atoms in its primitive cell. On its own mesh of k-points, that structure's gap is zero in r²SCAN."]}, "run_times": {"relaxation_and_ground_state": ["The learned potential PET-OMat, first guess at the structure, which DFT may not use (7 atoms): 10 s on 4 vCPUs (AMD EPYC).", "r²SCAN single point, 13 runs (7 atoms): from 12 s (120 k-points, spin-polarised) to 2.0 min (432 k-points, spin-polarised, light settings) on 4 vCPUs (AMD EPYC), summing to 5.9 min.", "r²SCAN single point, 29 runs (spin-polarised): from 9 s (14 atoms, 216 k-points, light settings) to 22 s (14 atoms, 576 k-points) on 16 vCPUs, summing to 6.6 min.", "r²SCAN relaxation, 5 runs (spin-polarised): from 21 s (14 atoms, 240 k-points, 7 steps) to 38 s (14 atoms, 240 k-points, 8 steps) on 16 vCPUs (AMD EPYC), summing to 2.6 min.", "r²SCAN single point with band energies, 2 runs (7 atoms, 1,152 k-points, bands at 399 k-points, spin-polarised): 23 to 24 s each on 16 vCPUs (AMD EPYC).", "Together these used 3.1 vCPU-hours."]}}